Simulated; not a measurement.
{"formula": "LaNi5", "space_group": "P6/mmm", "property": "relaxed structure and ground state", "method": {"name": "PBE", "program": "dft", "in_general": "The crystal is relaxed with density functional theory in a plane-wave PAW code, using PBE, a GGA functional, with spin. DFT starts from a learned potential's guess (PET-MAD or PET-OMat) where that lies near the starting structure, and from the starting structure too where the guess goes far. A few collinear magnetic orders are tried wherever a moment survives, and the relaxation keeps the starting symmetry unless such an order lowers it. All this is at 0 K, for perfectly ordered crystals, without zero-point energy, spin–orbit coupling, a Hubbard U or long-range dispersion forces."}, "values": {"volume_Å3_per_atom": 14.39, "density_g_per_cm3": 8.32, "formation_energy_eV_per_atom": -0.278, "band_gap_eV": 0.0, "magnetic_order": "ferromagnetic", "net_spin_moment_μB_per_formula_unit": 1.43, "largest_atomic_spin_moment_μB": 0.37}, "structure": {"cell": {"a": 5.002, "c": 3.983}, "sites": [["La", "1a", 0, 0, 0], ["Ni", "2c", "1/3", "2/3", 0], ["Ni", "3g", 0.5, 0, 0.5]], "relaxed_in": "PBE", "starting_structure": "a measured one from the Crystallography Open Database", "before_relaxation": {"space_group": "P6/mmm", "cell": {"a": 5.013, "c": 3.987}, "sites": [["La", "1a", 0, 0, 0], ["Ni", "2c", "1/3", "2/3", 0], ["Ni", "3g", 0.5, 0, 0.5]]}}, "measured": ["Measured at an unlisted temperature: a = 5.013 Å and c = 3.987 Å (Kisi et al., Journal of Alloys and Compounds, 1992; COD 1000025). The relaxed volume is 0.5% smaller."], "notes_on_the_results": {"notes": ["Relaxed LaNi₅: space group P6/mmm, 6 atoms in the primitive cell, 14.39 Å³ per atom, 8.32 g/cm³", "Neighbours: La has 18 Ni (6 at 2.89 and 12 at 3.20 Å) and 2 La at 3.98 Å. Ni1 has 9 Ni (6 at 2.46 and 3 at 2.89 Å) and 3 La at 2.89 Å. Ni2 has 8 Ni (4 at 2.46 and 4 at 2.50 Å) and 4 La at 3.20 Å [icosahedron].", "Formation energy: −0.278 eV per atom, from double hcp La (space group P6_3/mmc) and ferromagnetic fcc Ni (space group Fm-3m).", "Magnetism: ferromagnetic, with a net moment of 1.43 μB per formula unit (μ₀M = 0.194 T). The moments within atomic spheres, whose radii are about 0.4 of each atom's shortest bond and so grow with it, are La −0.05, Ni1 0.29, Ni2 0.37 μB. DFT often gives a metal weak moments that the real one lacks, so these may not be real.", "This is the lowest state found from seven collinear starts. On the structure relaxed from parallel spins, rougher runs with fewer k-points give the states these energies in meV per Ni: parallel, 0; no moments, +8.8. With each relaxed and with the full k-points, the best other state lies 6.9 meV per Ni higher.", "Band gap (PBE): none, so it is a metal. The density of states at the Fermi level, averaged over about 0.1 eV, is 0.84 per eV per atom. Its spin polarisation is 47%, in favour of the minority spin."]}, "run_times": {"this_calculation": ["PBE single point, 8 runs: from 5 s (6 atoms, 150 k-points, spin-polarised) to 22 s (12 atoms, 245 k-points, spin-polarised, light settings) on 4 vCPUs, summing to 81 s.", "PBE relaxation, 2 runs (6 atoms, 640 k-points, 6 steps): 11 s and 25 s (spin-polarised) on 4 vCPUs.", "PBE single point, 4 runs (6 atoms, 441 k-points, spin-polarised, light settings): 14 to 78 s each on 4 vCPUs (AMD EPYC), summing to 2.3 min.", "PBE single point (6 atoms, 441 k-points, spin-polarised, light settings): 15 s on 16 vCPUs (AMD EPYC).", "PBE single point with band energies (6 atoms, 1,300 k-points, bands at 213 k-points, spin-polarised): 19 s on 4 vCPUs (AMD EPYC).", "Together these used 22 vCPU-minutes."]}}